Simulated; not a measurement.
{"formula": "BeSe", "space_group": "F-43m", "property": "piezoelectric response", "method": {"name": "r²SCAN, from the Berry phases and stresses of strained cells, the Born charges and the vibrations at Γ, at 0 K", "program": "dft", "known_error": "In our tests of r²SCAN on three crystals like wurtzite, d₃₃ was 2 to 20% from the measured one, and a soft crystal's coefficients, or those whose electrons' and atoms' parts largely cancel, can be much further off."}, "notes": ["The coefficients are the independent ones of one domain, in Voigt's notation, with x along a and y in the plane of a and b. e is for a held strain, and d for a free crystal.", "The remaining notes are on the crystal's structure and ground state.", "The gap in r²SCAN is typically 20 to 30% too narrow, by our tests."], "values": {"largest_longitudinal_e_C_per_m2": 0.31, "largest_longitudinal_d_pC_per_N": 2.2, "largest_shear_d_pC_per_N": 3.8, "size_of_hydrostatic_d_pC_per_N": 0.0, "largest_longitudinal_g_mV_m_per_N": 32.3, "largest_thickness_coupling_k2_percent": 0.8, "largest_shear_thickness_coupling_k2_percent": 1.5, "largest_clamped_film_e31f_C_per_m2": 0.27, "largest_harvesting_figure_GPa": 1.1, "e_C_per_m2": {"e14": -0.27}, "d_pC_per_N": {"d14": -3.8}, "elastic_constants_GPa": {"C11": 135, "C12": 52.4, "C44": 70.7}}, "structure": {"cell": {"a": 5.163}, "sites": [["Be", "4a", 0, 0, 0], ["Se", "4c", 0.25, 0.25, 0.25]], "relaxed_in": "r²SCAN", "starting_structure": "a calculated one from the Materials Project"}, "ground_state": {"method": "r²SCAN", "program": "dft", "energy_above_hull_meV_per_atom": 0, "magnetic_order": "none"}, "notes_on_the_results": {"notes": ["The longitudinal e is largest in size along [111], at −0.31 C/m². Of that, −0.76 comes from the electrons with the atoms held, and +0.45 from the atoms' shifts, which follow the vibration at 496 cm⁻¹ (90% Be and 10% Se, by kinetic energy).", "A plate's most nearly longitudinal thickness vibration has a coupling k² of up to 0.8%, with the plate's normal along [111]. Along it, the static permittivity with the cell held is 7.5, and the stiffness against stretching is 174 GPa. A shear thickness vibration's k² is up to 1.5%, with the normal along [110].", "In a film that its substrate holds in the plane, the transverse coefficient e₃₁,f, which is the charge on its faces for a stretch in the plane, is up to 0.27 C/m² in size, with the film's normal along [001]. The harvesting figure e₃₁,f²/ε is up to 1.1 GPa, with the normal along [001], where the film's relative permittivity is 7.5.", "In size, the largest longitudinal d is 2.2 pC/N, along [111]. The largest voltage coefficient g of a plate with electrodes on its faces, which is d over the free crystal's permittivity, both along its normal, is 32.3 mV m/N, along [111]. The largest shear coefficient of any cut is 3.8 pC/N in size, with the field along [001], and the shear in the plane normal to the field. The crystal isn't polar, so an equal pressure on all sides gives no polarisation."]}, "run_times": {"this_property": ["r²SCAN DFPT Γ-point phonons, permittivity and Born charges with their ground state (2 atoms, 7×7×7 k-mesh, 8×8×8 k-mesh for the field's response in a reduced basis): 15 s on 4 vCPUs (AMD EPYC).", "r²SCAN single point with Berry-phase polarisation, 3 runs (2 atoms, 7×7×7 k-mesh): 1 to 2 s each on 4 vCPUs (AMD EPYC), summing to 5 s.", "Together these used 80 vCPU-seconds."]}}